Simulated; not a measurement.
{"formula": "Tl3In3VBr8", "space_group": "R-3m", "property": "refractive index and optical absorption", "method": {"name": "r²SCAN+U+rVV10 by independent particles, moved to HSE06's gap, without excitons, local fields, phonons or spin–orbit coupling", "program": "dft", "known_error": "We have no test on magnets, and in our tests on 54 other crystals with direct gaps over 1.2 eV, it missed the refractive index measured below the gap by 3% on average."}, "notes": ["In a magnet one shift for all transitions is crude, and those within an ion's own shell, which colour many such crystals, are missing. If p, d or f levels of Tl form a band edge, spin–orbit coupling mixes them, which can brighten a weak or forbidden transition, though not one that parity forbids.", "Spin–orbit coupling, which is left out, narrows the band gap by an estimated 0.12 eV, and may move the onsets by as much.", "HSE06 can hold up moments and open a false gap in a compound that is really a metal, as many with one d electron or a mixed valence are.", "The onsets share the error of HSE06's gap. In our tests on 44 magnetic insulators of 3d metals, HSE06 missed the measured gap, mostly an edge of absorption, by 0.7 eV on average, and was usually too wide.", "The remaining notes are on the crystal's structure and ground state.", "In our tests on five chlorides and bromides, the gap in r²SCAN with a U was up to 1.5 eV too narrow.", "With spin–orbit coupling a gap in r²SCAN+U+rVV10 is usually too narrow, so it needn't be nearer the real one than the gap without.", "r²SCAN+U+rVV10 can choose the wrong magnetic order, or give one to a crystal that really has none."], "caution": "Some of these results are doubtful; see the notes after them.", "structure": {"cell": {"a": 9.18, "c": 22.548}, "sites": [["Tl", "9d", 0.5, 0, 0.5], ["In", "9e", 0.5, 0, 0], ["V", "3a", 0, 0, 0], ["Br", "6c", 0, 0, 0.2509], ["Br", "18h", 0.1389, 0.8611, 0.0688]], "relaxed_in": "r²SCAN+U+rVV10 (U = 1 eV on V)", "starting_structure": "a calculated one from the Alexandria database"}, "values": {"refractive_index_at_long_wavelengths": 2.16, "electronic_permittivity": 4.65, "refractive_index_at_589_nm": 2.33, "refractive_index_at_589_nm_by_polarisation": {"across c": 2.34, "along c": 2.33}, "birefringence_at_long_wavelengths": 0.005, "birefringence_at_589_nm": 0.009, "abbe_number": null, "onset_of_direct_absorption_at_1_per_μm_eV": 2.57, "onset_above_band_gap_eV": 0.48, "onset_of_direct_absorption_at_10_per_μm_eV": 3.3, "direct_absorption_at_589_nm_per_μm": 0.13, "efficiency_of_an_ideal_solar_cell_0.5_μm_thick_by_direct_absorption_percent": 13.6}, "ground_state": {"method": "r²SCAN+U+rVV10", "program": "dft", "energy_above_hull_meV_per_atom": 78, "magnetic_order": "antiferromagnetic", "kind_of_order_is_decided_in_this_method": false}, "notes_on_the_results": {"notes": ["Every transition is moved up by 0.49 eV, which makes the least direct gap 2.09 eV, as in HSE06. That is also its band gap.", "The transition across r²SCAN+U+rVV10's least direct gap is weak: its Kane energy 2|p|²/m is 0.80 eV, as a mean over polarisations (0.82 across c and 0.76 along c). That is summed over the 3 transitions within about 0.03 eV of the lowest. The first transition at that point whose mean Kane energy is 1 eV or more lies 0.49 eV higher.", "Direct absorption that is under 1 per μm, but can still matter in a thick piece, begins at the least direct gap of 2.09 eV.", "The polarisations' onsets lie close together: their spread, from where one reaches 1 per μm to where all do, is 0.01 eV.", "Up to 9 eV, the mean ε₂, smoothed by 0.1 eV, has peaks of 8.5 at 5.5 eV and 3.0 at 8.5 eV.", "Light of 589 nm lies above the direct gap, so the index there is the real part of a complex one, which we haven't tested and which can change fast with the wavelength. The mean index rises by 0.1669 from 656 to 486 nm, for an Abbe number of 8.0, which doesn't count, since the crystal absorbs at or near those wavelengths.", "Sunlight (AM1.5G) offers 12.6 mA/cm² above the band gap of 2.09 eV, of which a film 500 nm thick on a mirror, with no reflection at its front, absorbs 8.3. With only the radiative loss of a perfect absorber with that gap, a film's efficiency would be 13.6%.", "The remaining notes are on the crystal's structure and ground state.", "The magnetic order is undecided, since the lowest states are too close to rank with confidence. The spins lie 9.2 Å or more apart and hardly couple, so they would be paramagnetic at all but the lowest temperatures.", "The gap depends on the order: in r²SCAN+U+rVV10 and on the same k-points, another state, with a net moment of 3.0 μB per formula unit, has a gap that is 0.18 eV narrower.", "The ground state's band edges weren't searched for again with spin–orbit coupling, so its gap with that may be too wide."]}, "run_times": {"this_property": ["HSE06 single point with band energies (30 atoms, 9 k-points, bands at 5 k-points, spin-polarised): 2.1 min on 32 vCPUs (Intel Xeon).", "PBEsol+U single point (30 atoms, 3 k-points, spin-polarised): 22 s on 4 vCPUs (Intel Xeon).", "HSE06 single point (30 atoms, 9 k-points, spin-polarised): 34 s on 32 vCPUs (Intel Xeon).", "r²SCAN+U+rVV10 single point with independent-particle optics (30 atoms, 32 k-points, 342 bands, k·p interpolation between the k-points, spin-polarised): 5.8 min on 16 vCPUs (Intel Xeon).", "r²SCAN+U+rVV10 single point with independent-particle optics (30 atoms, 32 k-points, 1 k-point for the optics, 72 empty bands, spin-polarised): 2.7 min on 16 vCPUs (Intel Xeon).", "Together these used 3.7 vCPU-hours."]}}